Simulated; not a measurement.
{"formula": "Mn2PdCuN", "space_group": "P4/mmm", "property": "altermagnetism and spin splitting", "method": {"name": "r²SCAN", "program": "dft", "known_error": "Its classing of a given order agreed with a second analysis for all 137 antiferromagnets in our tests, so it is as sure as the calculated order and structure."}, "notes": ["The remaining notes are on the crystal's structure and ground state.", "r²SCAN can give a metal moments that are too large, or that the real one lacks, and can choose the wrong order.", "r²SCAN's large moments on Mn made several metals' volumes over 5% too large in our tests."], "values": {"is_altermagnet": false, "largest_spin_moment_within_a_sphere_μB": 3.29, "best_other_order_less_best_altermagnet_meV_per_magnetic_atom": -13}, "structure": {"cell": {"a": 3.983, "c": 3.857}, "sites": [["Mn", "2e", 0, 0.5, 0.5], ["Pd", "1a", 0, 0, 0], ["Cu", "1c", 0.5, 0.5, 0], ["N", "1d", 0.5, 0.5, 0.5]], "relaxed_in": "r²SCAN", "starting_structure": "a calculated one from the Alexandria database"}, "ground_state": {"method": "r²SCAN", "program": "dft", "energy_above_hull_meV_per_atom": 76, "magnetic_order": "antiferromagnetic"}, "notes_on_the_results": {"notes": ["In the calculated order, spins are opposed in half of the Mn–Mn pairs at 2.82 Å and in none at 3.86 Å. The real crystal's pattern can be another.", "It isn't an altermagnet, since a translation takes one spin's atoms to the other's, which makes the two spins' bands the same at every k-point. Of the orders that were searched, the best altermagnet lies 13 meV per Mn higher."]}}